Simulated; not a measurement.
{"formula": "RhTc2O8", "space_group": "C2/m", "property": "effective masses", "method": {"name": "r²SCAN+rVV10 without spin–orbit coupling or phonons, as the bare bands' conductivity masses, averaged over each edge's carriers at 300 K", "program": "The DFT code and BoltzTraP2 26.3.1", "known_error": "Our tests don't cover masses that fail their checks, or that are from a gap under 0.1 eV."}, "notes": ["Carrier masses, by BoltzTraP2 on the DFT code's bands in r²SCAN+rVV10 without spin–orbit coupling, whose gap is 0.06 eV. They are averaged over the carriers in all of a band edge's valleys at 300 K, with one relaxation time, and over magnetic domains. The figures in these notes are only a guide, and aren't given as values.", "The remaining notes are on the crystal's structure and ground state.", "r²SCAN+rVV10 can choose the wrong magnetic order, or give one to a crystal that really has none."], "caution": "Some of these results are doubtful; see the notes after them.", "structure": {"cell": {"a": 9.247, "b": 5.815, "c": 5.181, "beta": 92.99}, "sites": [["Rh", "2a", 0, 0, 0], ["Tc", "4i", 0.3421, 0, 0.3133], ["O", "4i", 0.1529, 0, 0.297], ["O", "4i", 0.3867, 0, 0.639], ["O", "8j", 0.1148, 0.2368, 0.8271]], "relaxed_in": "r²SCAN+rVV10", "starting_structure": "a calculated one from the Alexandria database"}, "values": {"electron_mass_mₑ": null, "hole_mass_mₑ": null}, "ground_state": {"method": "r²SCAN+rVV10", "program": "dft", "energy_above_hull_meV_per_atom": 58, "magnetic_order": "antiferromagnetic", "kind_of_order_is_decided_in_this_method": false}, "notes_on_the_results": {"notes": ["Electrons: 0.45 mₑ at 18° from the normal to the bc plane, 3.64 along b and 5.00 at 18° from c, with a harmonic mean of 1.12. Their density-of-states mass, with all bands and valleys, is 3.29 mₑ. At the edge's own wavevector, the next band of its spin lies 0.40 eV higher. Among the states within 0.1 eV of the edge, that vertical distance falls to about 0.14 eV.", "Holes: 1.14 mₑ at 5° from the normal to the bc plane, 2.73 along b and 5.43 at 5° from c, with a harmonic mean of 2.10. Their density-of-states mass, with all bands and valleys, is 4.22 mₑ. At the edge's own wavevector, the next band of its spin lies 1.09 eV lower. Among the states within 0.1 eV of the edge, that vertical distance falls to about 0.92 eV.", "The magnetic cell is twice as large as the crystal's primitive cell. That folds the bands, so the next band can be the same one, brought from another wavevector.", "With a gap under 0.1 eV the masses are unsure, since a slight error in the levels could close it, or change a light mass greatly.", "The remaining notes are on the crystal's structure and ground state.", "The crystal's relaxation began in space group P-3m1 with 11 atoms in the primitive cell, and didn't keep that symmetry.", "The magnetic order is undecided, since the lowest states are too close to rank with confidence.", "In r²SCAN+rVV10, a gap as narrow as this crystal's is often half the real one, or less."]}, "run_times": {"this_property": ["r²SCAN+rVV10 single point with band energies, 6 runs (22 atoms, 336 k-points, spin-polarised): from 36 s (bands at 2 k-points) to 1.9 min (bands at 320 k-points) on 16 vCPUs (Intel Xeon), summing to 7.7 min.", "BoltzTraP2, band interpolation and Boltzmann transport (22 atoms, 8 bands, 605 irreducible k-points): 17 s on 4 vCPUs (AMD EPYC).", "Together these used 2.1 vCPU-hours."]}}